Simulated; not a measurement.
{"formula": "CaPtF6", "space_group": "R-3", "property": "lattice thermal conductivity", "of": {"temperature_K": 300}, "method": {"name": "the phonons' Boltzmann equation with three-phonon, four-phonon and isotope scattering, and wave-like tunnelling between branches, on forces from r²SCAN", "program": "The DFT code, phono3py 4.13 and FourPhonon 1.3, with our own scripts for the force constants", "known_error": "In our test of r²SCAN near 300 K on 7 crystals with such strongly damped phonons, it was typically a factor of 1.4 from the measured value, and mostly too low."}, "notes": ["The conductivity is a mean over directions, for the perfect lattice as it is at 0 K, whether or not that survives to this temperature.", "The force constants were fitted to the forces in 170 randomly displaced supercells, with Born charges found by perturbation theory with r²SCAN.", "The strongest bonds set the cubic forces' share, which says little of a loosely held atom.", "The carriers' medians are weighted by the heat that each mode carries, and that of the free path needn't be the product of the other two. These medians follow whichever modes still carry the heat, so more scattering can raise them.", "Branches are counted from the lowest at each wavevector.", "The phonons' mesh has 1,089 wavevectors, and a listed mode's share of the heat is that of all its equivalent wavevectors together. The modes nearest Γ also stand for the longer waves that the mesh misses, so their shares, and those of the lowest frequencies, depend on the mesh. The four-phonon rates are sampled at random, so the lifetime and share of a mode that is scattered mostly that way can be far off.", "Tunnelling between branches is in the conductivity, and is left out of the shares of the heat and of the medians.", "The grains' walls are taken to scatter every phonon. The values by axis within one grain have the bulk crystal's tunnelling.", "Wavevectors q are in the reciprocal axes of the conventional cell.", "The values leave out spin–orbit coupling.", "The remaining notes are on the crystal's structure and ground state.", "In our tests on compounds of Rh, Ir, Pd, Pt or Au with oxygen or a halogen, the gap in r²SCAN was typically 30 to 50% narrower than HSE06's, which may itself be too wide.", "With spin–orbit coupling a gap in r²SCAN is usually too narrow, so it needn't be nearer the real one than the gap without."], "caution": "Some of these results are doubtful; see the notes after them.", "structure": {"cell": {"a": 5.222, "c": 14.867}, "sites": [["Ca", "3a", 0, 0, 0], ["Pt", "3b", 0, 0, 0.5], ["F", "18f", 0.0329, 0.3673, 0.2437]], "relaxed_in": "r²SCAN", "starting_structure": "a measured one from the Crystallography Open Database"}, "values": {"conductivity_W_per_m_K": 1.8, "conductivity_by_axis_W_per_m_K": {"a": 1.6, "b": 1.6, "c": 2.3}, "isotopically_pure_conductivity_W_per_m_K": 1.8, "conductivity_in_100_nm_grains_W_per_m_K": 1.7, "conductivity_by_axis_within_one_100_nm_grain_W_per_m_K": {"a": 1.5, "b": 1.5, "c": 2.1}, "frequency_below_which_heat_is_carried_in_100_nm_grains_cm-1": {"50%": 45, "90%": 249}, "percent_of_heat_by_the_lowest_three_branches_in_100_nm_grains": 67, "lattice_thermal_diffusivity_mm2_per_s": 0.78, "isochoric_heat_capacity_MJ_per_m3_K": 2.34, "heat_carriers": {"median_free_path_nm": 5.4, "median_speed_km_per_s": 2.3, "median_lifetime_ps": 2.7, "percent_of_heat_capacity_that_carries_half_the_heat": 2.7}, "frequency_below_which_heat_is_carried_cm-1": {"50%": 42, "90%": 245}, "percent_of_heat_by_frequency_cm-1": {"0 to 50": 60, "50 to 100": 14, "100 to 150": 5, "150 to 200": 5, "200 to 250": 7, "250 to 300": 7, "over 300": 2}, "percent_of_heat_by_branch": {"1": 26, "2": 27, "3": 17, "4": 2, "5": 1, "6": 6, "7 to 24": 21}, "modes_that_carry_the_most_heat": [{"branch": 3, "at": "q = (1/11, 0, 0)", "equivalent_wavevectors": 6, "frequency_cm-1": 20, "speed_km_per_s": 3.6, "lifetime_ps": 15, "percent_of_heat": 4.4}, {"branch": 2, "at": "q = (1/11, 0, 0)", "equivalent_wavevectors": 6, "frequency_cm-1": 14, "speed_km_per_s": 3.2, "lifetime_ps": 17, "percent_of_heat": 4.2}, {"branch": 1, "at": "q = (1/11, 0, 0)", "equivalent_wavevectors": 6, "frequency_cm-1": 10, "speed_km_per_s": 2.6, "lifetime_ps": 16, "percent_of_heat": 2.6}, {"branch": 2, "at": "q = (0, 1/11, 1/3)", "equivalent_wavevectors": 6, "frequency_cm-1": 17, "speed_km_per_s": 2.7, "lifetime_ps": 14, "percent_of_heat": 2.3}, {"branch": 3, "at": "q = (0, 0, 1/3)", "equivalent_wavevectors": 2, "frequency_cm-1": 25, "speed_km_per_s": 3.2, "lifetime_ps": 20, "percent_of_heat": 2.1}, {"branch": 3, "at": "q = (1/11, 0, 1/3)", "equivalent_wavevectors": 6, "frequency_cm-1": 33, "speed_km_per_s": 3.4, "lifetime_ps": 6.4, "percent_of_heat": 1.7}, {"branch": 3, "at": "q = (0, 1/11, 1/3)", "equivalent_wavevectors": 6, "frequency_cm-1": 38, "speed_km_per_s": 3.7, "lifetime_ps": 4.2, "percent_of_heat": 1.3}, {"branch": 2, "at": "q = (2/11, −1/11, 1/3)", "equivalent_wavevectors": 6, "frequency_cm-1": 28, "speed_km_per_s": 3.1, "lifetime_ps": 6.6, "percent_of_heat": 1.1}], "heat_capacity_weighted_anharmonic_linewidth_percent_of_frequency": 6.2, "that_linewidth_without_four_phonon_scattering_percent": 3.5, "cubic_forces_at_classical_thermal_displacements_percent_of_harmonic": 17, "four_phonon_percent_of_heat_carrying_phonons_scattering": 41, "tunnelling_percent_of_conductivity": 23}, "ground_state": {"method": "r²SCAN", "program": "dft", "energy_above_hull_meV_per_atom": 0, "magnetic_order": "none"}, "notes_on_the_results": {"notes": ["The conductivity would be 75% higher without four-phonon scattering, and 1% lower in the relaxation-time approximation.", "Our own correction for the longest sound waves, which phono3py's mesh samples poorly, gives 7% of the conductivity.", "Tunnelling isn't calculated again for the mean values without four-phonon scattering, with one isotope of each element and in grains, but is held at 0.41 W/(m K).", "By the fitted force constants, the lowest optical mode at Γ is 106 cm⁻¹, with 100% of its kinetic energy on F; and the lowest mode of the waves that double the cell, at q = (0, 1/2, 1), is 33 cm⁻¹, moving the atoms mostly perpendicular to c, with 58% of its kinetic energy on Pt, 31% on F and 11% on Ca. Under 40 cm⁻¹ the fit can be off by tens of cm⁻¹, and can hide a weak instability.", "At 300 K its phonons are strongly damped. Heat then also shifts their frequencies, which is left out, and can change the value by a third or more.", "A separate calculation of its harmonic spectrum, by frozen waves, found no imaginary mode at its own wavevectors."]}, "run_times": {"this_property": ["Drawing of randomly displaced supercells: 1 s on 4 vCPUs (AMD EPYC).", "r²SCAN single point, 172 runs: from 8 s (24 atoms, 9 k-points) to 27 s (40 atoms, 9 k-points) on 4 vCPUs (AMD EPYC), summing to 44 min.", "r²SCAN single point, 2 runs (40 atoms, 12 k-points): 10 s each on 16 vCPUs (AMD EPYC).", "r²SCAN DFPT permittivity and Born charges with their ground state (8 atoms, 98 k-points, further k-points of its own for the field's response): 8 s on 16 vCPUs (AMD EPYC).", "phono3py and FourPhonon, phonon Boltzmann transport with three-phonon scattering and randomly sampled four-phonon processes, after a fit of force constants to given forces (8 atoms, 1,089 three-phonon q-points): 4.4 min on 16 vCPUs (AMD EPYC).", "Together these used 4.3 vCPU-hours."]}}